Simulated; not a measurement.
{"formula": "Rb5N2I4", "space_group": "P2/m", "property": "electric field gradients and quadrupole couplings", "method": {"name": "r²SCAN+rVV10", "program": "dft", "known_error": "In our tests on 74 crystals, none a known magnet or with a U, 83 quadrupole couplings lay typically 10% from the measured ones, but small ones can be far off, and in four salts with nearly degenerate d orbitals Fe's Mössbauer splittings were mostly 1.6 to 3 times too large."}, "notes": ["The gradients are for atoms at rest. Vzz is the tensor's principal value of largest size. A coupling is the size of eQVzz/h, for the isotope's tabulated quadrupole moment Q (Stone, IAEA, INDC(NDS)-0833, 2021). A site's number counts its element's sites in the structure's order.", "Spin–orbit coupling is left out, which can move the gradients at and beside I. In our tests it moved some heavy elements' by next to nothing, and Bi's in Bi₂Se₃ by over half.", "The gradients are those of the magnetic state, whose order, uneven filling of the orbitals or slight distortion can give a site a gradient or an asymmetry that the structure's symmetry forbids. Where it makes a site's atoms differ, the largest is given. An NQR line leaves out the hyperfine field of that order, which would split it.", "The remaining notes are on the crystal's structure and ground state.", "r²SCAN+rVV10 can choose the wrong magnetic order, or give one to a crystal that really has none."], "caution": "The crystal's structure or ground state is in some doubt; see the notes after the results.", "structure": {"cell": {"a": 9.519, "b": 4.46, "c": 9.88, "beta": 91.85}, "sites": [["Rb", "1a", 0, 0, 0], ["Rb", "2m", 0.2042, 0, 0.4077], ["Rb", "2m", 0.3917, 0, 0.8241], ["N", "2m", 0.4824, 0, 0.5561], ["I", "2n", 0.1076, 0.5, 0.7005], ["I", "2n", 0.3009, 0.5, 0.1178]], "relaxed_in": "r²SCAN+rVV10", "starting_structure": "a calculated one from the Alexandria database"}, "values": {"sites": {"Rb1": {"Vzz_1e21_V_per_m2": 1.01, "asymmetry": 0.19, "isotope": "87Rb", "quadrupole_coupling_size_MHz": 3.26, "highest_NQR_line_MHz": 1.64}, "Rb2": {"Vzz_1e21_V_per_m2": 2.94, "asymmetry": 0.73, "isotope": "87Rb", "quadrupole_coupling_size_MHz": 9.48, "highest_NQR_line_MHz": 5.15}, "Rb3": {"Vzz_1e21_V_per_m2": -3.19, "asymmetry": 0.39, "isotope": "87Rb", "quadrupole_coupling_size_MHz": 10.3, "highest_NQR_line_MHz": 5.27}, "N": {"Vzz_1e21_V_per_m2": 9.8, "asymmetry": 0.01, "isotope": "14N", "quadrupole_coupling_size_MHz": 4.84, "highest_NQR_line_MHz": 3.64}, "I1": {"Vzz_1e21_V_per_m2": 1.55, "asymmetry": 0.05, "Vzz_axis": "at 84° to its shortest bond (to Rb)", "isotope": "127I", "quadrupole_coupling_size_MHz": 25.7, "highest_NQR_line_MHz": 7.71}, "I2": {"Vzz_1e21_V_per_m2": 1.12, "asymmetry": 0.16, "Vzz_axis": "at 55° to its shortest bond (to Rb)", "isotope": "127I", "quadrupole_coupling_size_MHz": 18.6, "highest_NQR_line_MHz": 5.54}}}, "ground_state": {"method": "r²SCAN+rVV10", "program": "dft", "energy_above_hull_meV_per_atom": 24, "magnetic_order": "ferromagnetic", "kind_of_order_is_decided_in_this_method": false}, "notes_on_the_results": {"notes": ["By Löwdin's projections, I1's p orbital along the axis of Vzz holds 1.91 electrons, and the two across it 1.91 each on average; I2's p orbital along the axis of Vzz holds 1.91 electrons, and the two across it 1.91 each on average. These counts move charge from anions to cations, so they compare only between sites with like neighbours, and to about 0.03 electron. In our tests an imbalance of under 0.2 electron followed the gradient poorly.", "The remaining notes are on the crystal's structure and ground state.", "The magnetic order is undecided, since a rougher run with opposed spins, which are slight within the atomic spheres, ended near or below parallel spins and wasn't followed up.", "Where a spin is spread over several atoms, as here, the gap in r²SCAN+rVV10 was typically about half of HSE06's in our tests."]}, "run_times": {"this_property": ["r²SCAN+rVV10 single point with electric field gradients (11 atoms, 90 k-points, spin-polarised): 34 s on 16 vCPUs (Intel Xeon).", "r²SCAN+rVV10 single point (11 atoms, 90 k-points, spin-polarised): 31 s on 16 vCPUs (Intel Xeon).", "Together these used 17 vCPU-minutes."]}}